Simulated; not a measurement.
{"formula": "Ba5Au2O2", "space_group": "C2/m", "property": "band gap", "method": {"name": "HSE06, without phonons or spin–orbit coupling, but for the values that name the coupling", "program": "dft", "known_error": "In our tests HSE06 closed several narrow gaps, of up to 0.3 eV, and an optical one of 0.75 eV. A zero can also be false where the real crystal has a lower symmetry."}, "notes": ["The calculation keeps the crystal's symmetry, so it could miss a gap that needs orbitals or charges to order, or atoms to pair."], "structure": {"cell": {"a": 13.892, "b": 5.538, "c": 7.745, "beta": 111.21}, "sites": [["Ba", "2a", 0, 0, 0], ["Ba", "4i", 0.1503, 0, 0.5519], ["Ba", "4i", 0.3406, 0, 0.1114], ["Au", "4i", 0.3995, 0, 0.7115], ["O", "4i", 0.1554, 0, 0.8753]], "relaxed_in": "r²SCAN+rVV10", "starting_structure": "a calculated one from the Alexandria database"}, "values": {"band_gap_eV": 0.0, "band_gap_with_spin_orbit_eV": 0.0}, "ground_state": {"method": "r²SCAN+rVV10", "program": "dft", "energy_above_hull_meV_per_atom": 83, "band_gap_eV": 0.0, "band_gap_with_spin_orbit_eV": 0.0, "magnetic_order": "none"}, "notes_on_the_results": {"notes": ["When HSE06 is made self-consistent with spin–orbit coupling, there is still no gap."]}, "run_times": {"this_property": ["HSE06 single point with band energies (9 atoms, 60 k-points, bands at 13 k-points): 27 s on 16 vCPUs (AMD EPYC).", "r²SCAN+SOC single point with band energies (9 atoms, 96 k-points, with a search for the band edges over many further k-points): 25 s on 16 vCPUs (AMD EPYC).", "HSE06+SOC single point with band energies (9 atoms, 60 k-points, bands at 3 k-points): 2.4 min on 32 vCPUs (AMD EPYC).", "r²SCAN single point (9 atoms, 36 k-points): 8 s on 4 vCPUs (AMD EPYC).", "r²SCAN single point (9 atoms, 360 k-points): 14 s on 16 vCPUs (AMD EPYC).", "r²SCAN single point with band energies (9 atoms, 200 k-points, bands at 216 k-points): 16 s on 16 vCPUs (AMD EPYC).", "Together these used 1.7 vCPU-hours."]}}